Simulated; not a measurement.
{"material": "amorphous SiO₂/largely crystalline HfO₂ with an oxide layer of 50% Be and 50% Ho, at 10.9×10¹⁴ cations/cm²", "family": "thinner and thicker dipole layers between amorphous silica and largely crystalline hafnia", "design": {"dopant": "Ho", "codopant": "Be", "share": 50, "cations": 12}, "added_cations_1e14_per_cm2": {"Be": 5.44, "Ho": 5.44}, "method": "Learned potentials made this structure. NEP89 quenched the two films, and PET-MAD relaxed them, and then, with every mass set to 25 u, melted the middle of the stack at 5000 K, held it at 3200 K for 4.5 ps, cooled it to 1400 K in 9 ps and then to 100 K, and relaxed it. r²SCAN in our DFT code at 500 eV (PAW, Γ point, dipole correction) then relaxed it for up to 12 steps, towards 0.12 eV/Å. Atoms tagged 0 stayed where the potentials put them, and those tagged 2 moved as one body. The undoped stacks' and crystalline oxides' values were calculated beforehand in our DFT code, with the same PAW files. A threshold shift is the vacuum step of a blank, which is the same stack with a layer of HfO₂, less this stack's. The learned potential is poor for open 4f shells, so it melted Y in place of Ho, and only the DFT relaxation tells the two apart. There Ho is trivalent, with its 4f electrons held in the core, so their levels are left out of the gap. The blank's layer has as many cations as this one. What HSE06 adds to the blank is taken from a blank with eight. No cell was tested for whether bonds still join the silica to the hafnia.", "check_against_measurements": "At this dose the method failed its check. With La, Al and Y, mean shifts from the blank were 0.37 V off, where predicting no shift gives 0.29, though the three came out in the measured order. From the stack with no layer, which wasn't the check's zero, they were 0.20 V off. The measured values were interpolated or scaled from other doses, and the other elements and quantities are unchecked at this one. No measured shift was compared for Be. No measured shift was compared for Ho.", "limits": "There is no silicon channel, gate metal or fixed charge, and the layer was put at the interface by hand. The potentials have no explicit long-range electrostatics. PET-MAD's energies favour large dipoles more than r²SCAN's do, so it probably exaggerates differences between layers. The slab's free faces can set its gap. The melt's height is fixed by an assumed volume for each oxide, which the added thickness mostly repeats.", "note": "This is one small glass. Its step scatters from glass to glass by 0.6 to 1.2 V, depending on the layer, so only the mean of many is a prediction. A state's shares are as our DFT code divides it among the atoms, and another division would give other shares.", "caution": "Some of these results are doubtful; see the notes after them.", "zero_of_the_shifts": "The blank only adds HfO₂ to HfO₂, which should shift nothing, yet its vacuum step lies 0.41 ± 0.05 V from that of the stack with no layer, for an unknown cause. So the zero of these shifts is unsure by about that much, and those from the blank were mostly more negative than the measured ones. This layer's mean shift is negative from the blank and positive from the stack with no layer, so the calculation doesn't show which way it moves a threshold.", "threshold_shift_of_all_cells_V": {"mean": -0.375, "standard_error": 0.075, "cells": 128, "mean_from_the_stack_with_no_layer": 0.035}, "r2SCAN": {"vacuum_step_hafnia_less_silica_eV": -1.519, "slab_gap_eV": 4.343, "highest_filled_state_shares": {"Si": 0.0, "O": 0.95, "Hf": 0.05, "Be": 0.0, "Ho": 0.0}, "lowest_empty_state_shares": {"Si": 0.0, "O": 0.44, "Hf": 0.51, "Be": 0.01, "Ho": 0.04}, "threshold_shift_V": -0.085, "largest_force_left_eV_per_angstrom": 0.091, "dopants": {"Be": {"effective_coordination_number": 3.38, "oxygen_bond_angstrom": 1.608, "share_of_its_oxygens_on_Si": 0.35, "share_of_its_oxygens_on_Hf": 0.65}, "Ho": {"effective_coordination_number": 5.19, "oxygen_bond_angstrom": 2.245, "share_of_its_oxygens_on_Si": 0.42, "share_of_its_oxygens_on_Hf": 0.62}}, "Si_O_Si_bridges": 41, "oxygens_on_one_Si": 14, "O_O_bonds": 0}, "structure_from_the_learned_potentials": {"cell_angstrom": [10.5, 10.5, 29.0], "elements": "Si Si Si O Si O Si O O O O Si Si Si Si O O Si O Si Si O O Si O Si O O Si O O Si O Si O Si Si O Si Si Si O O O O O O O O Si O O O O Si O O O O O O O O O O O O O O O O O O Hf Hf O O O O O O O O O Hf O O O O O O O O Hf O O O Hf O Hf O O Hf O Hf Hf Hf O O O Hf O O Hf Hf O O Hf O O Hf Hf O O O Hf Hf O O Hf Hf O Hf O O O O Hf Hf O O Hf O O Be Ho O Ho O O Ho O O Be Be Ho Ho O O O O O O Be Be O O O Be Ho O", "tags": "101111000111011101011101101001101000010001110000010101001001000001010111211112112111222122212111221211221122222222112222112121111211212112121221111111111111111111111111111", "positions_angstrom": [[2.429, 9.335, 13.798], [4.583, 10.281, 6.015], [4.607, 6.414, 10.301], [9.007, 0.358, 14.687], [9.876, 9.891, 13.643], [8.134, 3.952, 10.002], [7.96, 3.932, 8.401], [3.571, 0.845, 5.257], [2.392, 4.998, 7.519], [3.286, 3.875, 13.353], [5.776, 7.144, 9.447], [8.612, 5.191, 10.943], [2.43, 1.911, 5.774], [3.48, 0.179, 11.349], [4.677, 3.361, 10.196], [3.131, 0.577, 9.815], [4.439, 0.126, 7.618], [2.64, 3.018, 12.151], [9.932, 1.533, 7.274], [10.298, 3.772, 12.568], [8.948, 9.952, 10.814], [5.594, 6.512, 14.27], [4.771, 2.489, 8.796], [10.306, 4.302, 15.425], [5.092, 4.886, 10.06], [3.667, 1.329, 8.42], [3.148, 6.536, 9.615], [2.744, 3.464, 5.346], [8.448, 7.494, 6.572], [0.92, 9.9, 14.148], [3.307, 1.525, 12.305], [3.612, 7.319, 6.302], [2.46, 7.769, 14.118], [7.721, 10.218, 5.834], [0.664, 5.128, 5.654], [2.115, 6.365, 8.351], [6.062, 6.389, 8.041], [7.523, 9.408, 11.47], [2.249, 4.91, 5.894], [8.604, 1.15, 8.127], [9.87, 1.815, 5.67], [3.08, 3.47, 10.661], [9.87, 8.746, 10.22], [8.693, 6.482, 9.968], [9.361, 3.34, 5.332], [0.924, 1.578, 5.205], [7.606, 2.42, 7.942], [9.434, 7.773, 7.85], [8.337, 8.736, 5.532], [9.851, 7.388, 9.325], [4.711, 6.505, 7.181], [5.56, 2.694, 11.333], [7.852, 10.403, 7.446], [9.748, 10.488, 12.14], [9.651, 4.77, 6.076], [9.295, 4.494, 7.649], [0.713, 6.546, 9.134], [6.132, 10.405, 5.488], [3.072, 6.178, 5.246], [10.145, 4.85, 11.384], [4.128, 8.732, 5.716], [7.008, 7.414, 7.266], [8.808, 6.131, 5.742], [6.715, 4.896, 8.03], [2.352, 7.602, 7.312], [9.212, 8.414, 13.864], [8.712, 0.802, 5.09], [8.96, 2.943, 12.784], [2.51, 1.845, 7.401], [8.844, 0.644, 9.682], [4.703, 6.908, 11.815], [1.058, 2.811, 12.256], [8.643, 1.64, 23.836], [0.843, 7.736, 18.934], [3.133, 10.485, 19.728], [6.63, 3.824, 15.72], [5.486, 1.739, 13.783], [8.612, 3.391, 21.882], [1.271, 7.242, 16.973], [7.424, 2.447, 18.784], [0.958, 8.626, 23.91], [1.401, 9.592, 19.141], [6.594, 7.536, 19.307], [2.439, 6.646, 19.245], [4.767, 5.129, 22.366], [8.646, 8.633, 23.846], [8.61, 10.38, 21.89], [7.719, 4.972, 18.579], [5.887, 3.382, 22.07], [3.397, 1.633, 23.848], [8.615, 6.891, 21.88], [4.896, 2.846, 17.861], [0.642, 6.885, 22.08], [3.875, 3.231, 19.552], [3.84, 5.123, 15.726], [1.183, 4.275, 16.279], [3.398, 8.624, 23.836], [7.356, 6.882, 23.462], [9.79, 1.621, 20.25], [10.022, 5.137, 22.367], [2.473, 4.117, 18.391], [2.604, 1.755, 16.332], [7.351, 3.386, 23.462], [3.363, 6.862, 21.888], [4.457, 6.919, 19.634], [1.242, 2.469, 17.661], [10.023, 8.632, 22.379], [3.357, 10.386, 21.891], [3.358, 3.373, 21.882], [3.396, 5.12, 23.842], [10.023, 1.634, 22.374], [0.956, 1.635, 23.904], [0.953, 5.134, 23.9], [7.354, 10.384, 23.47], [7.28, 9.556, 15.772], [7.44, 10.276, 19.186], [0.635, 3.384, 22.084], [2.107, 10.38, 23.48], [6.207, 8.63, 23.894], [0.636, 10.382, 22.096], [5.942, 1.042, 18.009], [2.602, 5.72, 17.199], [6.202, 5.133, 23.891], [5.169, 0.887, 16.022], [8.643, 5.141, 23.833], [8.375, 6.618, 19.642], [8.851, 3.405, 19.827], [4.447, 6.614, 17.684], [3.95, 0.064, 17.954], [2.106, 6.876, 23.473], [9.408, 10.431, 19.272], [9.728, 5.202, 20.307], [4.766, 1.634, 22.372], [9.751, 8.558, 20.17], [6.204, 1.639, 23.895], [4.74, 1.45, 20.141], [4.366, 8.818, 20.221], [4.774, 8.628, 22.369], [8.098, 3.457, 17.078], [5.882, 10.383, 22.086], [7.666, 1.267, 16.561], [2.107, 3.38, 23.471], [5.888, 6.878, 22.071], [4.728, 5.007, 20.221], [6.339, 9.987, 12.261], [9.735, 7.472, 15.949], [0.197, 4.658, 13.903], [6.019, 5.996, 16.236], [9.17, 5.31, 16.013], [10.312, 0.924, 17.619], [7.684, 2.203, 14.214], [6.157, 9.393, 17.354], [2.227, 1.833, 19.343], [3.612, 0.478, 16.427], [6.697, 8.971, 18.733], [3.656, 6.098, 13.564], [7.093, 7.383, 13.039], [9.522, 7.123, 18.163], [9.482, 2.896, 15.58], [7.725, 5.591, 12.209], [9.941, 3.448, 18.164], [5.084, 0.075, 11.637], [3.537, 10.194, 14.671], [5.051, 0.311, 14.489], [5.059, 1.692, 12.308], [6.307, 9.773, 13.881], [9.039, 9.474, 16.831], [7.475, 7.592, 15.641], [9.301, 0.533, 16.447], [4.294, 2.967, 15.415], [2.665, 9.547, 12.147]]}, "structure_after_r2SCAN": {"cell_angstrom": [10.5, 10.5, 29.0], "elements": "Si Si Si O Si O Si O O O O Si Si Si Si O O Si O Si Si O O Si O Si O O Si O O Si O Si O Si Si O Si Si Si O O O O O O O O Si O O O O Si O O O O O O O O O O O O O O O O O O Hf Hf O O O O O O O O O Hf O O O O O O O O Hf O O O Hf O Hf O O Hf O Hf Hf Hf O O O Hf O O Hf Hf O O Hf O O Hf Hf O O O Hf Hf O O Hf Hf O Hf O O O O Hf Hf O O Hf O O Be Ho O Ho O O Ho O O Be Be Ho Ho O O O O O O Be Be O O O Be Ho O", "tags": "101111000111011101011101101001101000010001110000010101001001000001010111211112112111222122212111221211221122222222112222112121111211212112121221111111111111111111111111111", "positions_angstrom": [[2.509, 9.178, 13.709], [4.583, 10.281, 6.015], [4.608, 6.412, 10.295], [9.095, 0.239, 14.603], [9.959, 9.779, 13.561], [8.132, 3.938, 9.997], [7.96, 3.932, 8.401], [3.571, 0.845, 5.257], [2.392, 4.998, 7.519], [3.326, 3.727, 13.351], [5.772, 7.145, 9.443], [8.669, 5.151, 10.931], [2.43, 1.911, 5.774], [3.52, 0.091, 11.29], [4.686, 3.349, 10.194], [3.124, 0.549, 9.788], [4.439, 0.126, 7.618], [2.668, 2.902, 12.138], [9.932, 1.533, 7.274], [10.334, 3.668, 12.494], [9.001, 9.926, 10.766], [5.646, 6.376, 14.195], [4.771, 2.489, 8.796], [10.392, 4.151, 15.329], [5.08, 4.88, 10.066], [3.667, 1.329, 8.42], [3.145, 6.539, 9.618], [2.744, 3.464, 5.346], [8.448, 7.494, 6.572], [1.003, 9.753, 14.066], [3.357, 1.418, 12.268], [3.612, 7.319, 6.302], [2.525, 7.607, 14.006], [7.721, 10.218, 5.834], [0.664, 5.128, 5.654], [2.115, 6.365, 8.351], [6.062, 6.389, 8.041], [7.585, 9.359, 11.395], [2.249, 4.91, 5.894], [8.604, 1.15, 8.127], [9.87, 1.815, 5.67], [3.094, 3.42, 10.668], [9.942, 8.737, 10.18], [8.725, 6.473, 9.995], [9.361, 3.34, 5.332], [0.924, 1.578, 5.205], [7.606, 2.42, 7.942], [9.434, 7.773, 7.85], [8.337, 8.736, 5.532], [9.867, 7.372, 9.314], [4.711, 6.505, 7.181], [5.575, 2.674, 11.316], [7.852, 10.403, 7.446], [9.816, 10.438, 12.09], [9.651, 4.77, 6.076], [9.295, 4.494, 7.649], [0.712, 6.514, 9.121], [6.132, 10.405, 5.488], [3.072, 6.178, 5.246], [10.204, 4.755, 11.314], [4.128, 8.732, 5.716], [7.008, 7.414, 7.266], [8.808, 6.131, 5.742], [6.715, 4.896, 8.03], [2.352, 7.602, 7.312], [9.264, 8.317, 13.772], [8.712, 0.802, 5.09], [8.988, 2.856, 12.709], [2.51, 1.845, 7.401], [8.877, 0.642, 9.671], [4.736, 6.892, 11.811], [1.088, 2.686, 12.223], [8.735, 1.423, 23.701], [0.944, 7.542, 18.763], [3.234, 10.279, 19.58], [6.729, 3.653, 15.594], [5.578, 1.59, 13.696], [8.704, 3.173, 21.747], [1.356, 7.042, 16.817], [7.499, 2.278, 18.674], [1.05, 8.409, 23.775], [1.459, 9.412, 18.999], [6.709, 7.343, 19.17], [2.549, 6.474, 19.086], [4.859, 4.911, 22.231], [8.738, 8.415, 23.711], [8.702, 10.162, 21.755], [7.828, 4.792, 18.455], [5.979, 3.164, 21.935], [3.489, 1.415, 23.713], [8.708, 6.673, 21.745], [4.989, 2.641, 17.725], [0.734, 6.667, 21.946], [3.972, 3.028, 19.412], [3.972, 4.937, 15.63], [1.283, 4.09, 16.159], [3.49, 8.406, 23.701], [7.448, 6.664, 23.327], [9.89, 1.407, 20.114], [10.115, 4.919, 22.232], [2.58, 3.93, 18.267], [2.735, 1.583, 16.212], [7.443, 3.168, 23.327], [3.456, 6.644, 21.753], [4.584, 6.714, 19.497], [1.354, 2.283, 17.519], [10.115, 8.414, 22.244], [3.449, 10.168, 21.756], [3.45, 3.155, 21.747], [3.488, 4.902, 23.707], [10.115, 1.416, 22.239], [1.048, 1.417, 23.769], [1.045, 4.917, 23.765], [7.446, 10.166, 23.335], [7.39, 9.385, 15.644], [7.6, 10.067, 19.049], [0.727, 3.166, 21.949], [2.2, 10.162, 23.344], [6.299, 8.412, 23.759], [0.728, 10.164, 21.961], [6.06, 0.853, 17.892], [2.708, 5.533, 17.08], [6.294, 4.915, 23.756], [5.286, 0.702, 15.909], [8.735, 4.923, 23.698], [8.5, 6.439, 19.518], [8.952, 3.196, 19.699], [4.569, 6.411, 17.559], [4.037, -0.153, 17.813], [2.198, 6.658, 23.338], [9.572, 10.217, 19.128], [9.829, 5.0, 20.17], [4.858, 1.416, 22.237], [9.858, 8.316, 20.042], [6.296, 1.421, 23.76], [4.83, 1.235, 20.007], [4.462, 8.612, 20.079], [4.866, 8.41, 22.234], [8.194, 3.297, 16.974], [5.974, 10.165, 21.95], [7.775, 1.104, 16.462], [2.199, 3.162, 23.336], [5.98, 6.661, 21.936], [4.821, 4.799, 20.089], [6.376, 9.884, 12.161], [9.813, 7.293, 15.814], [0.245, 4.572, 13.816], [6.123, 5.808, 16.116], [9.268, 5.15, 15.948], [10.424, 0.737, 17.476], [7.76, 2.059, 14.141], [6.284, 9.212, 17.233], [2.331, 1.63, 19.195], [3.725, 0.289, 16.294], [6.838, 8.778, 18.597], [3.73, 5.941, 13.505], [7.124, 7.302, 13.006], [9.605, 6.962, 18.008], [9.571, 2.744, 15.457], [7.816, 5.524, 12.225], [10.042, 3.244, 18.04], [5.133, 0.008, 11.538], [3.63, 10.018, 14.58], [5.146, 0.143, 14.383], [5.112, 1.603, 12.237], [6.367, 9.618, 13.768], [9.15, 9.289, 16.686], [7.56, 7.414, 15.494], [9.385, 0.366, 16.329], [4.41, 2.791, 15.325], [2.727, 9.433, 12.066]]}, "notes_on_the_results": {"known_limit": "Where our DFT code holds a lanthanide's 4f shell in the core, it uses pslibrary's PAW files with an added f projector. That projector was set by agreement with VASP, so a repeat in VASP isn't wholly independent. "}, "run_times": ["melt and quench of 2 cells with the learned potential PET-MAD, 64 runs (171 atoms): 2,297 to 5,352 s each on 4 vCPUs (AMD EPYC, Intel Xeon).", "r²SCAN relaxation in our DFT code, 128 runs (171 atoms): 134 to 730 s each on 16 vCPUs (AMD EPYC, Intel Xeon).", "HSE06 single point in our DFT code, 4 runs (171 atoms): 404 to 484 s each on 16 vCPUs (AMD EPYC)."]}